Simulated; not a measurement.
{"formula": "Ca2IrInN", "space_group": "P4/mmm", "property": "Mössbauer parameters", "of": {"nucleus": "193Ir"}, "method": {"name": "r²SCAN", "program": "dft", "known_error": "These runs use's own PAW data, which differ from the ground state's."}, "notes": ["Spin–orbit coupling is left out, which can move the gradients at and beside Ir and In. In our tests it moved some heavy elements' by next to nothing, and Bi's in Bi₂Se₃ by over half."], "structure": {"cell": {"a": 5.121, "c": 3.8}, "sites": [["Ca", "2e", 0, 0.5, 0.5], ["Ir", "1a", 0, 0, 0], ["In", "1c", 0.5, 0.5, 0], ["N", "1b", 0, 0, 0.5]], "relaxed_in": "r²SCAN", "starting_structure": "a calculated one from the Alexandria database"}, "values": {"sites": {"Ir": {"isomer_shift_mm_per_s": 0.96, "quadrupole_splitting_mm_per_s": -6.0, "Vzz_1e21_V_per_m2": -38.9, "asymmetry": 0, "Vzz_axis": "along c (towards a neighbouring N)"}}}, "ground_state": {"method": "r²SCAN", "program": "dft", "energy_above_hull_meV_per_atom": 83, "magnetic_order": "none"}, "notes_on_the_results": {"notes": ["The parameters are for atoms at rest. Velocities are for the γ ray of 73 keV. The splitting has the sign of eQVzz, for the ground level's tabulated quadrupole moment Q of +751 mb (Stone, IAEA, INDC(NDS)-0833, 2021).", "By Löwdin's projections in the DFT code, Ir's d orbitals hold 7.72 electrons, and dxy + dx²−y² − (dxz + dyz)/2 − dz² is +0.87, with z along the axis of Vzz. These counts move charge from anions to cations, so they compare only between sites with like neighbours, and to about 0.03 electron. A positive imbalance makes Vzz more positive, but uneven p orbitals, which aren't counted, often outweigh it.", "The isomer shift is against Ir metal, from the density at the nucleus by a straight line that is fitted to the measured shifts of 7 sites. So few sites make the known error itself unsure, and five of them are complex ions, which we calculated in salts of our own choice."]}, "run_times": {"this_property": ["r²SCAN single point with electric field gradients (5 atoms, 3,840 k-points): 69 s on 4 vCPUs (Intel Xeon).", "r²SCAN single point with electric field gradients on a coarser k-mesh as a check (5 atoms, 1,782 k-points): 8 s on 4 vCPUs (AMD EPYC).", "r²SCAN single point (5 atoms, 882 k-points): 13 s on 4 vCPUs (AMD EPYC).", "Together these used 6.0 vCPU-minutes."]}}